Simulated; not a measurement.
{"formula": "Fe3Pt3Cu2", "space_group": "Immm", "property": "relaxed structure and formation energy", "method": {"name": "r²SCAN", "program": "our DFT code", "known_error": "On magnetic metals in our tests, it missed measured formation enthalpies by 0.08 eV per atom and volumes by 2% on average. Its competing phases and elements may have used any of our builds. Put on one zero, their energies agreed within 0.13 meV per atom in nine of ten, but about one magnetic run in fifty ended in another state."}, "notes": ["A learned potential took the relaxation's first steps, and DFT finished it. No distortion of lower symmetry was looked for, except any that an order of spins or orbitals brings, so the crystal may be unstable against one.", "The values with spin–orbit coupling rest on a further run, with no atom moved and the spins started along c. All the others leave it out. In our tests on six compounds, our DFT code and VASP differed by 0.01 eV per atom on average in the coupling's effect on the formation energy.", "The hull is built from a list of measured and predicted phases of these elements, in the same method. Most of those were relaxed by a learned potential and then loosely by DFT, which in a few left the potential's cell as it was.", "In our tests the cohesive energies of 22 transition metals missed by 0.4 eV per atom on average, and a compound carries its elements' errors in proportion.", "The states at the Fermi level are averaged over about 0.1 eV.", "A label such as Fe1 counts that element's sites, in the structure's order.", "The formation energy is relative to ferromagnetic bcc Fe, fcc Pt and fcc Cu.", "Our list of phases has no other structure of this formula, so none was compared.", "r²SCAN puts the magnetic metals Cr, Fe and Co too low in energy beside many of their compounds, so one that has been made can seem unstable, most of all where that element is among its competing phases. In our tests, the formation energies of CoSb, Co₂P, Zr₂Co, HfCo₂, FeGe, FeSi and Cr₃Si lay about 0.1 to 0.2 eV per atom above measured ones, but those of Pt's alloys with Cr or Fe (CrPt₃, FePt, FePt₃ and Fe₃Pt) lay about as far below.", "r²SCAN can give a metal moments that are too large, or that the real one lacks, and can choose the wrong order."], "structure": {"cell": {"a": 3.708, "b": 3.793, "c": 15.189}, "sites": [["Fe", "2a", 0, 0, 0], ["Fe", "4j", 0.5, 0, 0.3713], ["Pt", "2c", 0.5, 0.5, 0], ["Pt", "4j", 0.5, 0, 0.1288], ["Cu", "4i", 0, 0, 0.2506]], "relaxed_in": "r²SCAN", "before_relaxation": {"source": "a calculated one from the Alexandria database", "space_group": "Immm", "cell": {"a": 3.766, "b": 3.838, "c": 15.043}, "sites": [["Fe", "2a", 0, 0, 0], ["Fe", "4j", 0.5, 0, 0.3728], ["Pt", "2c", 0.5, 0.5, 0], ["Pt", "4j", 0.5, 0, 0.1287], ["Cu", "4i", 0, 0, 0.2504]]}}, "values": {"formation_energy_eV_per_atom": -0.209, "energy_above_hull_meV_per_atom": 51, "cohesive_energy_eV_per_atom": 5.06, "band_gap_eV": 0.0, "states_at_fermi_level_per_eV_per_atom": 0.43, "unenhanced_sommerfeld_coefficient_mJ_per_K2_per_mol_of_atoms": 1.02, "density_g_per_cm3": 13.68, "volume_Å3_per_atom": 13.35, "magnetic_order": "ferromagnetic", "kind_of_order_is_decided_in_this_method": true, "net_moment_μB_per_formula_unit": 10.38, "formation_energy_with_spin_orbit_eV_per_atom": -0.198, "band_gap_with_spin_orbit_eV": 0.0, "states_at_fermi_level_with_spin_orbit_per_eV_per_atom": 0.44, "dimensions_of_bonding": 3, "is_polar": false, "nearest_neighbours_Å": {"Fe–Cu": 2.61, "Pt–Cu": 2.62, "Fe–Pt": 2.65}, "neighbours": {"Fe1": "8 Pt (4 at 2.65 and 4 at 2.70 Å) and 4 Fe at 2.72 Å [cuboctahedron]", "Fe2": "4 Cu (2 at 2.61 and 2 at 2.65 Å), 6 Pt (4 at 2.65 and 2 at 2.69 Å) and 2 Fe at 2.72 Å [cuboctahedron]", "Pt1": "8 Fe (4 at 2.65 and 4 at 2.69 Å) and 4 Pt at 2.72 Å [cuboctahedron]", "Pt2": "4 Cu (2 at 2.62 and 2 at 2.64 Å), 6 Fe (4 at 2.65 and 2 at 2.70 Å) and 2 Pt at 2.72 Å [cuboctahedron]", "Cu": "4 Fe (2 at 2.61 and 2 at 2.65 Å), 4 Pt (2 at 2.62 and 2 at 2.64 Å) and 4 Cu at 2.65 Å [cuboctahedron]"}, "lowest_mixture_of_other_formulas": [{"formula": "FePt2Cu", "space_group": "I4/mmm", "share_of_atoms": 0.562, "formation_energy_eV_per_atom": -0.327, "structure_is_from": "OQMD"}, {"formula": "Fe3Pt", "space_group": "Pm-3n", "share_of_atoms": 0.312, "formation_energy_eV_per_atom": -0.207, "structure_is_from": "Alexandria"}, {"formula": "PtCu7", "space_group": "Fm-3m", "share_of_atoms": 0.125, "formation_energy_eV_per_atom": -0.088, "structure_is_from": "Alexandria"}], "energy_above_that_mixture_meV_per_atom": 51}, "notes_on_the_results": {"notes": ["The Fe₃Pt in the mixture lies 52 meV per atom below a measured form, which is in space group Pm-3m (COD 1523353)."]}, "run_times": {"relaxation_and_ground_state": ["The learned potential PET-OMat, first guess at the structure, which DFT may not use (8 atoms): 12 s on 4 vCPUs (Intel Xeon).", "Our DFT code, r²SCAN single point, 7 runs: from 12 s to 25 s (both of those: 8 atoms, 512 k-points, spin-polarised, light settings) on 4 vCPUs (AMD EPYC), summing to 1.9 min.", "Our DFT code, r²SCAN single point, 12 runs (spin-polarised): from 17 s to 46 s (both of those: 16 atoms, 256 k-points, light settings) on 16 vCPUs (AMD EPYC), summing to 5.7 min.", "Our DFT code, r²SCAN relaxation, 6 runs (spin-polarised): from 13 s (8 atoms, 384 k-points, 6 steps) to 39 s (16 atoms, 200 k-points, 6 steps) on 16 vCPUs (AMD EPYC), summing to 2.9 min.", "Our DFT code, r²SCAN single point with band energies (8 atoms, 1,176 k-points, bands at 327 k-points, spin-polarised): 34 s on 16 vCPUs (AMD EPYC).", "Our DFT code, r²SCAN single point with density of states (8 atoms, 243 k-points, 1,944-point k-mesh for the density of states, spin-polarised): 16 s on 16 vCPUs (AMD EPYC).", "Our DFT code, r²SCAN+SOC single point with density of states (8 atoms, 243 k-points, 1,944-point k-mesh for the density of states): 48 s on 16 vCPUs (AMD EPYC).", "Together these used 2.9 vCPU-hours."]}}